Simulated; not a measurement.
{"formula": "InP", "space_group": "F-43m", "property": "a dopant's or impurity's charge states, levels and formation energy", "of": {"defect": "W on In's site"}, "series": ["Guests on In's site in InP (F-43m)", "W on In's site in different crystals"], "results": {"r²SCAN+rVV10": {"method": {"name": "r²SCAN+rVV10 supercell at one k-point, searched from several starting structures in PBEsol, corrected for its size, and set against HSE06's band edges, with the energies of the states that are stable or nearly so from a larger supercell of 128 atoms at four k-points", "program": "VASP 6.6.1 for the supercells and the alignment of the band edges, and our DFT code for the host's permittivities, gap in HSE06 and competing phases, with our own scripts for the search, the relaxations and the size correction", "known_error": "As it's run here, against 33 measured levels of 4d and 5d metals on a site (21 in Si or Ge), this method was 0.18 eV off on average, or 14% of the gap (35% at worst), and mostly too high, where guessing mid-gap is 26% off. Any that it didn't find in the gap (5) count as at its edge. That passed our mark. The tests of the method as it's run here weren't blind: the calculation, and our rules for which values count, were refined after results on those cases had been seen, though nothing was fitted to them. Formation energies were checked only for 8 interstitial 3d metals in Si, and were 0.43 eV (16%) from measured ones on average, and mostly too low.", "formation_energies": "They are VASP's, all lowered by 0.04 eV, which is our DFT code's difference from it on single points at a charge of +1, each with its own elements. That is because VASP's PAW files here are lighter."}, "values": {"host_band_gap_in_HSE06_eV": 1.42, "stable_charges": [2, 1, 0], "transition_levels": [{"charges": "+2/+1", "above_valence_band_eV": 0.03, "below_conduction_band_eV": 1.39}, {"charges": "+1/0", "above_valence_band_eV": 1.15, "below_conduction_band_eV": 0.27}], "formation_energy_with_fermi_level_at_valence_band_top_eV": {"+3": 1.94, "+2": 1.79, "+1": 1.82, "0": 2.97, "-1": 4.45, "-2": 6.52}, "formation_energy_with_fermi_level_in_mid_gap_eV": 2.53, "growth_for_these_energies": {"favours_the_defect": "most", "chemical_potentials_from_elements_at_0_K_eV": {"W": -0.48, "In": -0.32}, "in_equilibrium_with": ["solid WP (structure by analogy)"]}, "unpaired_electrons": {"+2": 1, "+1": 2, "0": null}, "capture_of_a_carrier": {"check_of_the_relaxation_energy": {"method": "r²SCAN+rVV10 in VASP, on its own structures, corrected for each cell's size", "in_the_first_supercell_at_one_k_point_eV": 0.1, "in_128_atoms_with_four_k_points_eV": 0.1}, "charge_before": 0, "captures": "hole", "zero_phonon_line_eV": 1.15, "relaxation_energy_eV": 0.1, "mean_phonon_energy_meV": null, "huang_rhys_factor": null, "classical_barrier_to_nonradiative_capture_eV": null, "emission_peak_if_radiative_eV": 1.05, "emission_width_at_300_K_eV": 0.17}}, "bader_charges": {"method": "Bader's partition of r²SCAN+rVV10's density in our DFT code, on VASP's structures and spins, in units of e. They are usually much smaller than formal charges.", "by_the_cell's_charge": {"+2": {"guest": 1.24, "atom_that_it_replaces": 0.97, "nearest_neighbours": [{"element": "P", "count": 4, "mean_charge": -0.91, "in_the_perfect_crystal": -0.97}]}, "+1": {"guest": 1.17, "atom_that_it_replaces": 0.97, "nearest_neighbours": [{"element": "P", "count": 4, "mean_charge": -0.94, "in_the_perfect_crystal": -0.97}]}, "0": {"guest": 1.05, "atom_that_it_replaces": 0.97, "nearest_neighbours": [{"element": "P", "count": 4, "mean_charge": -0.94, "in_the_perfect_crystal": -0.97}]}}}, "second_code": {"method": "Our DFT code repeated the stable states in r²SCAN+rVV10 as single points on VASP's structures and spins, with its own PAW files and its own energies of the elements. It then searched each for a lower electronic state, with the spin free and the atoms held. The structures, the band edges, any change in a larger supercell and any hydrogen-like estimate are taken from the first calculation, so those aren't checked.", "levels_above_valence_band": {"(+2/+1)": {"VASP_eV": 0.03, "dft_eV": 0.03, "difference_as_percent_of_the_gap": 0.5}, "(+1/0)": {"VASP_eV": 1.15, "dft_eV": 1.16, "difference_as_percent_of_the_gap": 1.0}}, "formation_energy_from_the_elements_in_mid_gap": {"VASP_eV": 2.41, "dft_eV": 2.36, "difference_as_percent": -1.8}, "search_by_charge": {"+2": "It found no state more than 0.05 eV lower.", "+1": "It found no state more than 0.05 eV lower.", "0": "It found no state more than 0.05 eV lower."}}}, "HSE06": {"method": {"name": "HSE06 supercell at one k-point, with the atoms relaxed from where r²SCAN+rVV10 left them after a search in PBEsol, and corrected for its size, with r²SCAN+rVV10's changes of energy in a larger supercell of 128 atoms at four k-points", "program": "Our DFT code, after the semilocal runs in VASP 6.6.1, with our own scripts for the search, the relaxations and the size correction", "known_error": "As it's run here, against 33 measured levels of 4d and 5d metals on a site (21 in Si or Ge), this method was 0.12 eV off on average, or 10% of the gap (32% at worst), and mostly too high, where guessing mid-gap is 26% off. Any that it didn't find in the gap (6) count as at its edge. That passed our mark. The tests of the method as it's run here weren't blind: the calculation, and our rules for which values count, were refined after results on those cases had been seen, though nothing was fitted to them."}, "values": {"host_band_gap_eV": 1.42, "stable_charges": [1, 0], "transition_levels": [{"charges": "+1/0", "above_valence_band_eV": 1.15, "below_conduction_band_eV": 0.26}], "capture_of_a_carrier": {"check_of_the_relaxation_energy": {"method": "r²SCAN+rVV10 in VASP, on its own structures, corrected for each cell's size", "in_the_first_supercell_at_one_k_point_eV": 0.1, "in_128_atoms_with_four_k_points_eV": 0.1}, "charge_before": 0, "captures": "hole", "zero_phonon_line_eV": 1.15, "relaxation_energy_eV": 0.12, "mean_phonon_energy_meV": null, "huang_rhys_factor": null, "classical_barrier_to_nonradiative_capture_eV": null, "emission_peak_if_radiative_eV": 1.03, "emission_width_at_300_K_eV": 0.19}}}, "DD-RSH-CAM": {"method": {"name": "DD-RSH-CAM supercell at one k-point, with the atoms relaxed from where r²SCAN+rVV10 left them after a search in PBEsol, and corrected for its size, with r²SCAN+rVV10's changes of energy in a larger supercell of 128 atoms at four k-points", "program": "Our DFT code, after the semilocal runs in VASP 6.6.1, with our own scripts for the search, the relaxations and the size correction", "known_error": "As it's run here, against 31 measured levels of 4d and 5d metals on a site (21 in Si or Ge), this method was 0.17 eV off on average, or 13% of the gap (32% at worst), and mostly too high, where guessing mid-gap is 25% off. Any that it didn't find in the gap (6) count as at its edge. That passed our mark. It gave no value for 2 more. The tests of the method as it's run here weren't blind: the calculation, and our rules for which values count, were refined after results on those cases had been seen, though nothing was fitted to them."}, "values": {"host_band_gap_eV": 1.45, "stable_charges": [1, 0], "transition_levels": [{"charges": "+1/0", "above_valence_band_eV": 1.23, "below_conduction_band_eV": 0.22}], "capture_of_a_carrier": {"check_of_the_relaxation_energy": {"method": "r²SCAN+rVV10 in VASP, on its own structures, corrected for each cell's size", "in_the_first_supercell_at_one_k_point_eV": 0.1, "in_128_atoms_with_four_k_points_eV": 0.1}, "charge_before": 0, "captures": "hole", "zero_phonon_line_eV": 1.23, "relaxation_energy_eV": 0.12, "mean_phonon_energy_meV": null, "huang_rhys_factor": null, "classical_barrier_to_nonradiative_capture_eV": null, "emission_peak_if_radiative_eV": 1.11, "emission_width_at_300_K_eV": 0.19}}}}, "agreement": "The functionals r²SCAN+rVV10, HSE06 and DD-RSH-CAM agree that this defect can turn positive (a donor level), but not on its charges: in r²SCAN+rVV10 it is stable at a charge of +2, +1 and 0; in HSE06 and DD-RSH-CAM at +1 and 0. A level counts here however deep it is, and needn't dope the crystal. The one level that can be compared is (+1/0): r²SCAN+rVV10, HSE06 and DD-RSH-CAM put it 81%, 81% and 85% of the way up their gaps, and differ by 4% of the gap. These results aren't independent: the hybrids start from r²SCAN+rVV10's structures and spins, or from each other's, and try no other charge, and r²SCAN+rVV10 takes HSE06's band edges.", "formation_energy_from_the_elements_in_mid_gap": {"about": "The guest comes from its element at 0 K, and any atom that it replaces returns to its own, so no compound limits their chemical potentials. The Fermi level is in the middle of HSE06's gap, and each method has its own lowest charge there. The elements have r²SCAN's structures and magnetic orders in each method, but for weak moments and moves worth under 0.05 eV, and any change that r²SCAN found in a larger supercell is added in each. Unless it's noted otherwise, the r²SCAN and rev-vdW-DF2 values are VASP's, shifted by our DFT code's difference from it on single points in r²SCAN. The HSE06 value comes from the same code and supercells as its levels, with no dispersion forces. The rev-vdW-DF2 value comes from single points in VASP on r²SCAN's structures and spins, at each charge within 0.5 eV of the lowest in r²SCAN. HSE06's and rev-vdW-DF2's formation energies haven't been checked against measurements. HSE06's value rests on elemental W, and a hybrid is poorly suited to a metal with partly filled d bands.", "r²SCAN+rVV10": {"program": "VASP, shifted towards our DFT code", "charge": 1, "energy_eV": 2.36}, "HSE06": {"program": "our DFT code", "charge": 1, "energy_eV": 2.4, "by_charge_with_fermi_level_at_valence_band_top_eV": {"+1": 1.7, "0": 2.85}}, "rev-vdW-DF2": {"program": "VASP, shifted towards our DFT code", "charge": 1, "energy_eV": 2.25}, "agreement": {"on_the_sign": "they agree", "spread_eV": 0.15, "spread_as_percent_of_the_mean_size": 6}}, "explaining_quantities": {"about": "These are for the first supercell, and the charges that came out stable, except those whose energy is only an estimate. Each functional relaxes from the last one's structure, and stops once it's predicted to gain under 8 meV more (16 in r²SCAN, after its first step), so distances may be a few hundredths of an Å off its own minimum, or still the last one's. One k-point can split bonds that should be equal, by as much as 6% for a soft centre in a narrow gap, and so a splitting of that size doesn't show a real distortion. A guest's move off its site may be false too. Orbitals are Kohn–Sham ones at the supercell's one k-point, which misses the band edges, and count from that functional's own valence-band top with no correction for the cell's charge, so they aren't transition levels. The nearest atoms needn't all be bonded.", "host_band_edges_on_r²SCAN+rVV10's_structure_with_the_mean_potentials_aligned": {"r²SCAN+rVV10": {"valence_band_top_eV": 0.0, "conduction_band_bottom_eV": 1.06}, "HSE06": {"valence_band_top_eV": -0.24, "conduction_band_bottom_eV": 1.18}}, "host_static_permittivity_in_r²SCAN_principal_values": [12.5, 12.5, 12.5], "r²SCAN+rVV10": {"moments_and_shares": "within VASP's atomic spheres", "nearest_atoms_of_the_replaced_atom_Å": {"P": [2.54, 2.55, 2.55, 2.55]}, "by_charge": {"+2": {"nearest_atoms_Å": {"P": [2.34, 2.34, 2.36, 2.37]}, "guest_off_its_site_Å": 0.04, "largest_move_of_a_host_atom_Å": 0.23, "the_cell's_moment_μB": 1, "moment_on_the_guest_μB": 0.76, "highest_filled_orbital": {"eV": -0.03, "percent_on_the_guest": 54}, "lowest_empty_orbital": {"eV": 0.24, "percent_on_the_guest": 58}}, "+1": {"nearest_atoms_Å": {"P": [2.38, 2.38, 2.38, 2.38]}, "guest_off_its_site_Å": 0.04, "largest_move_of_a_host_atom_Å": 0.19, "the_cell's_moment_μB": 2, "moment_on_the_guest_μB": 1.42, "highest_filled_orbital": {"eV": 0.01, "percent_on_the_guest": 53}, "lowest_empty_orbital": {"eV": 1.11, "percent_on_the_guest": 66}}, "0": {"is_settled": false, "nearest_atoms_Å": {"P": [2.36, 2.36, 2.37, 2.38]}, "guest_off_its_site_Å": 0.02, "largest_move_of_a_host_atom_Å": 0.18, "the_cell's_moment_μB": 1, "moment_on_the_guest_μB": 0.72, "highest_filled_orbital": {"eV": 0.92, "percent_on_the_guest": 66}, "lowest_empty_orbital": {"eV": 1.23, "percent_on_the_guest": 66}}}}, "HSE06": {"moments_and_shares": "Hirshfeld's and Voronoi's, in our DFT code", "nearest_atoms_of_the_replaced_atom_Å": {"P": [2.54, 2.55, 2.55, 2.55]}, "by_charge": {"+1": {"no_atom_moved_in_this_functional": true, "nearest_atoms_Å": {"P": [2.38, 2.38, 2.38, 2.38]}, "guest_off_its_site_Å": 0.04, "largest_move_of_a_host_atom_Å": 0.19, "the_cell's_moment_μB": 2, "moment_on_the_guest_μB": 1.4, "highest_filled_orbital": {"eV": -0.07, "percent_on_the_guest": 31}, "lowest_empty_orbital": {"eV": 1.61, "percent_on_the_guest": 32}}, "0": {"nearest_atoms_Å": {"P": [2.37, 2.37, 2.38, 2.38]}, "guest_off_its_site_Å": 0.02, "largest_move_of_a_host_atom_Å": 0.18, "the_cell's_moment_μB": 1, "moment_on_the_guest_μB": 0.7, "highest_filled_orbital": {"eV": 0.84, "percent_on_the_guest": 45}, "lowest_empty_orbital": {"eV": 1.79, "percent_on_the_guest": 42}}}}, "DD-RSH-CAM": {"moments_and_shares": "Hirshfeld's and Voronoi's, in our DFT code", "nearest_atoms_of_the_replaced_atom_Å": {"P": [2.54, 2.55, 2.55, 2.55]}, "by_charge": {"+1": {"nearest_atoms_Å": {"P": [2.38, 2.38, 2.38, 2.38]}, "guest_off_its_site_Å": 0.05, "largest_move_of_a_host_atom_Å": 0.19, "the_cell's_moment_μB": 2, "moment_on_the_guest_μB": 1.45, "highest_filled_orbital": {"eV": -0.18, "percent_on_the_guest": 22}, "lowest_empty_orbital": {"eV": 1.68, "percent_on_the_guest": 32}}, "0": {"nearest_atoms_Å": {"P": [2.36, 2.36, 2.37, 2.38]}, "guest_off_its_site_Å": 0.02, "largest_move_of_a_host_atom_Å": 0.18, "the_cell's_moment_μB": 1, "moment_on_the_guest_μB": 0.73, "highest_filled_orbital": {"eV": 0.83, "percent_on_the_guest": 45}, "lowest_empty_orbital": {"eV": 1.91, "percent_on_the_guest": 40}}}}}, "structure": {"host": {"relaxed_in": "r²SCAN+rVV10", "relaxed_by": "our DFT code", "cell": {"a": 5.886}, "sites": [["In", "4a", 0, 0, 0], ["P", "4c", 0.25, 0.25, 0.25]], "starting_structure": "a measured one from the Crystallography Open Database"}, "defect_in_r²SCAN+rVV10": {"supercell_vectors_Å": [[-8.829, 0.0, 8.829], [0.0, 8.829, 8.829], [-8.829, 8.829, 0.0]], "the_16_nearest_atoms_from_the_guest_by_charge_Å": {"+2": [["P", -1.35, 1.37, -1.33], ["P", 1.35, 1.38, 1.33], ["P", 1.4, -1.33, -1.36], ["P", -1.41, -1.33, 1.36], ["In", 0.04, -2.91, 2.95], ["In", -0.05, -2.91, -2.96], ["In", 2.96, -2.92, 0.04], ["In", -2.96, -2.92, -0.05], ["In", 2.95, 0.01, 2.96], ["In", 2.95, 0.08, -2.96], ["In", -2.96, 0.08, 2.95], ["In", -2.96, 0.0, -2.97], ["In", 2.94, 3.0, -0.05], ["In", -2.95, 3.0, 0.05], ["In", -0.06, 3.01, 2.96], ["In", 0.05, 3.02, -2.98]], "+1": [["P", 1.36, 1.41, 1.36], ["P", -1.36, 1.4, -1.36], ["P", 1.39, -1.35, -1.39], ["P", -1.39, -1.35, 1.38], ["In", 2.94, -2.91, 0.02], ["In", 0.02, -2.91, 2.94], ["In", -0.03, -2.9, -2.95], ["In", -2.95, -2.9, -0.03], ["In", 2.94, 0.02, 2.94], ["In", -2.95, 0.07, 2.94], ["In", 2.94, 0.07, -2.95], ["In", -2.95, 0.02, -2.95], ["In", 2.93, 2.98, -0.04], ["In", -0.03, 2.98, 2.94], ["In", -2.94, 2.98, 0.03], ["In", 0.02, 2.98, -2.94]], "0, not settled": [["P", 1.36, -1.37, -1.36], ["P", -1.37, -1.37, 1.35], ["P", 1.35, 1.37, 1.38], ["P", -1.36, 1.38, -1.38], ["In", 2.91, 0.0, -2.92], ["In", -2.92, 0.0, 2.92], ["In", 0.01, -2.92, 2.93], ["In", 2.92, -2.92, 0.0], ["In", -0.02, -2.92, -2.93], ["In", -2.93, -2.92, 0.0], ["In", 2.92, 2.93, 0.0], ["In", -2.92, 2.94, 0.01], ["In", 2.93, 0.01, 2.93], ["In", -2.94, 0.01, -2.93], ["In", -0.02, 2.95, 2.94], ["In", 0.01, 2.95, -2.94]]}}}, "notes": {"on all the methods": ["Charges from +3 to −3 were calculated, in a supercell of 54 atoms whose images lie 12.5 Å apart. There, at one mean-value k-point, away from Γ, VASP relaxed 50 defect structures with PBEsol, and then, with r²SCAN+rVV10, the best at each charge that the defect held. A relaxation stops, often at its first step in the second functional, once it is predicted to gain under 4 meV more in the first or 8 meV in the second (16 after its first step), and that gain is counted. One that runs out of steps may have up to 50 meV left. The size correction (after Kumagai and Oba) uses a static permittivity of 12.5. Of the structures in PBEsol, 20 began from random distortions, at charges of +3, +2, +1, 0 and −1. Where PBEsol left other forms near the best there, the lowest few were relaxed in r²SCAN+rVV10 too. That stage found no clearly lower state that is counted.", "Only the nearest neighbours are listed, so longer bonds may be left out.", "Every value leaves out spin–orbit coupling, which in r²SCAN+rVV10 narrows the host's gap by 0.03 eV (3%). It is strong in the 5d shell of W, so any level or spin that involves that shell is less sure.", "The host was relaxed with its symmetry kept. On a coarser k-mesh that both codes took, VASP's gap with the supercell's PAW files differs from our DFT code's in HSE06 by −0.004 eV (−0.2%), and in DD-RSH-CAM by −0.016 eV (−1.1%).", "DD-RSH-CAM's share of exact exchange comes from the electronic permittivity in r²SCAN, and wasn't made self-consistent. Fitted to the screening in the random-phase approximation on r²SCAN's bands, its inverse range is 1.20 Å⁻¹.", "The search can still miss a lower structure. In 91 settled defects of a random sample, twelve further random starting structures at each charge that they held lowered the least energy at some Fermi level by over 0.1 eV in 11, in r²SCAN's first supercell. The median of those falls was 0.4 eV (17% of the gap), and the largest 1.9 eV. Counting unstable charges too, 27 of 424 states fell by over 0.1 eV. This record's values include no such further random structures.", "To scale any error here, 0.1 eV is 7.1% of this crystal's gap in HSE06. The tests and other runs of ours that the methods' notes cite mostly used earlier builds of the programs."], "on r²SCAN+rVV10": ["Aligned by the mean electrostatic potential, HSE06's valence-band top lies 0.24 eV below r²SCAN+rVV10's, and its conduction-band bottom 0.12 eV above r²SCAN+rVV10's, whose gap is 1.06 eV with the supercell's settings. Unless it is said below, a deep level stays put while those edges move, so its depth changes by that edge's shift.", "With r²SCAN+rVV10, VASP also relaxed the states that are stable or nearly so in a larger supercell, of 128 atoms whose images lie 16.6 Å apart, and corrected them likewise. That changed their energies by −0.07 eV at +3, −0.02 eV at +2, 0.00 eV at +1, +0.03 eV at 0 and +0.05 eV at −1. In that cell they and the perfect crystal were last relaxed with four k-points in place of one, which by itself changed their energies by up to 0.03 eV. The results include those changes, while the structures and the relaxation that follows a capture are the first cell's. Any other charge takes the change of the nearest one that was repeated. Counting from the valence-band top, the first cell alone gave (+2/+1) at 0.01 eV; (+1/0) at 1.11 eV.", "No negative state was found to be stable in the gap (though the crossing (0/−1) lies only 0.07 eV inside the conduction band).", "At a charge of +2, with one unpaired electron and 75% of the atoms' spin on one W, it has 4 P at 2.34 to 2.37 Å, where In had 4 P at 2.55 Å. At a charge of +1, with two unpaired electrons and 77% of the atoms' spin on one W, it has 4 P at 2.38 Å, where In had 4 P at 2.55 Å. At a charge of 0, with one unpaired electron and 76% of the atoms' spin on one W, it has 4 P at 2.37 Å, where In had 4 P at 2.55 Å.", "At a charge of 0 the defect can capture a hole from the valence-band top, which frees 1.15 eV. The atoms then move, by 1.5 amu^½ Å in mass-weighted distance, and give 0.10 eV to phonons, so the emission peaks at 1.05 eV. Of that relaxation, 0.05 eV is the correction for the cell's size, mostly for the ions' polarisation beyond it. The motion and its forces are only those within the cell. They relax too little within the cell for the phonons' energy to be told from noise, but by a classical estimate the band is 0.17 eV wide at half its height at 300 K. As it came, that energy is 24 meV, for a Huang–Rhys factor of 4.2, which is only for information. The two states' parabolas cross 2.8 eV up, which is the classical barrier to capture without light. Any error in HSE06's gap passes into these energies. This isn't the light of a transition within W's own d or f shells, which wasn't calculated. With so little relaxation the barrier can't be told from noise either. In our tests of an earlier version of this method in GaN, emission peaks were 0.15 to 0.9 eV too low, or 4 to 26% of its gap.", "Where W has a partly filled d or f shell, its levels are less sure, since r²SCAN misplaces such a shell. The spin isn't settled, since in the first supercell, with three unpaired electrons the charge of 0 lies only about 0.09 eV higher than with one. That near the valence-band top, and at so high a charge, (+2/+1) may not lie in the gap at all, given the error of the correction for the cell's size.", "With the Fermi level at the valence-band top, the formation energy is 8.92 eV at a charge of −3. By these runs that charge is never stable, and in a larger cell the defect may not keep it.", "At a charge of +3, where it isn't stable, the last carriers may be the band's own, which only so small a cell holds near the defect. The level (+2/+1) lies inside r²SCAN's own valence band, and would leave the gap if it moved with that edge to HSE06's.", "The chemical potentials rest on energies at 0 K in r²SCAN+rVV10, by our DFT code, of the elements, the host and any competing phases, each relaxed within its symmetry and searched for lower magnetic states in small cells. Those phases were picked from lists of known and predicted crystals by earlier calculations and learned potentials' estimates, so one may have been missed. Unmeasured cells that seem to be only the host with a little of the guest weren't counted.", "The formation energy depends only on the difference between the two chemical potentials, and other pairs may give the same."], "on HSE06": ["Our DFT code then relaxed the perfect cell and nine of the defect's structures in HSE06, on the same lattice but without dispersion forces. The perfect cell's atoms hardly moved. The valence-band top is the perfect cell's highest level, moved by HSE06's step from its k-point to the true top, and the gap of 1.4 eV is HSE06's by our DFT code.", "At each structure's end our DFT code searched for a lower electronic state, with the net spin free. The atoms were held in that search, so it can miss a state that is lower only once they have moved. For the states that count it found none more than 0.03 eV lower.", "With r²SCAN+rVV10, VASP also relaxed the states that are stable or nearly so in a larger supercell, of 128 atoms whose images lie 16.6 Å apart, and corrected them likewise. That changed their energies by −0.07 eV at +3, −0.02 eV at +2, 0.00 eV at +1, +0.03 eV at 0 and +0.05 eV at −1. In that cell they and the perfect crystal were last relaxed with four k-points in place of one, which by itself changed their energies by up to 0.03 eV. HSE06 wasn't run in that cell, and its energies at those charges are given the same changes. Any other charge takes the change of the nearest one that was repeated.", "As the Fermi level rises through the gap, the defect's charge goes from +1 to 0. (+1/0) lies 1.15 eV above the valence-band top and 0.26 eV below the conduction-band bottom. No negative state was found to be stable in the gap (though the crossing (0/−1) lies only 0.14 eV inside the conduction band).", "Counting from the valence-band top, the study from r²SCAN+rVV10's energies, in the same gap, has (+2/+1) at 0.03 eV; (+1/0) at 1.15 eV.", "At a charge of +1, with two unpaired electrons and 70% of the atoms' spin on one W, it has 4 P at 2.38 Å, where In had 4 P at 2.55 Å. At a charge of 0, with one unpaired electron and 70% of the atoms' spin on one W, it has 4 P at 2.37 Å, where In had 4 P at 2.55 Å.", "The defect's own relaxation in HSE06 gained 0.01 eV at +3, 0.00 eV at +2, 0.00 eV at +1, 0.01 eV at 0, 0.00 eV at −1, 0.00 eV at −2 and 0.00 eV at −3.", "At a charge of 0 the defect can capture a hole from the valence-band top, which frees 1.15 eV. The atoms then move, by 1.6 amu^½ Å in mass-weighted distance, and give 0.12 eV to phonons, so the emission peaks at 1.03 eV. Of that relaxation, 0.05 eV is the correction for the cell's size, mostly for the ions' polarisation beyond it. The motion and its forces are only those within the cell. They relax too little within the cell for the phonons' energy to be told from noise, but by a classical estimate the band is 0.19 eV wide at half its height at 300 K. As it came, that energy is 23 meV, for a Huang–Rhys factor of 5.4, which is only for information. The two states' parabolas cross 2.1 eV up, which is the classical barrier to capture without light. Any error in HSE06's gap passes into these energies. This isn't the light of a transition within W's own d or f shells, which wasn't calculated. With so little relaxation the barrier can't be told from noise either. This hybrid's light, as it's calculated here, wasn't checked against measurement.", "Where W has a partly filled d or f shell, its levels are less sure, since its starting structures and spins come from semilocal functionals, and a hybrid too can misplace such a shell."], "on DD-RSH-CAM": ["Our DFT code then relaxed the perfect cell and nine of the defect's structures in DD-RSH-CAM, on the same lattice but without dispersion forces. The perfect cell's atoms hardly moved. The valence-band top is the perfect cell's highest level, moved by DD-RSH-CAM's step from its k-point to the true top, and the gap of 1.5 eV is DD-RSH-CAM's by our DFT code. DD-RSH-CAM's share of exact exchange falls from 100% at short range to 10% at long range, which is the inverse of the crystal's electronic permittivity, and is half way between at 0.4 Å.", "At each structure's end our DFT code searched for a lower electronic state, with the net spin free. The atoms were held in that search, so it can miss a state that is lower only once they have moved. For the states that count it found none more than 0.03 eV lower.", "With r²SCAN+rVV10, VASP also relaxed the states that are stable or nearly so in a larger supercell, of 128 atoms whose images lie 16.6 Å apart, and corrected them likewise. That changed their energies by −0.07 eV at +3, −0.02 eV at +2, 0.00 eV at +1, +0.03 eV at 0 and +0.05 eV at −1. In that cell they and the perfect crystal were last relaxed with four k-points in place of one, which by itself changed their energies by up to 0.03 eV. DD-RSH-CAM wasn't run in that cell, and its energies at those charges are given the same changes. Any other charge takes the change of the nearest one that was repeated.", "As the Fermi level rises through the gap, the defect's charge goes from +1 to 0. (+1/0) lies 1.23 eV above the valence-band top and 0.22 eV below the conduction-band bottom. No negative state was found to be stable in the gap (though the crossing (0/−1) lies only 0.15 eV inside the conduction band).", "Counting from the valence-band top, the study from r²SCAN+rVV10's energies, in HSE06's gap of 1.4 eV, has (+2/+1) at 0.03 eV; (+1/0) at 1.15 eV. That puts (+2/+1) 1.39 eV and (+1/0) 0.27 eV below HSE06's conduction-band bottom.", "At a charge of +1, with two unpaired electrons and 72% of the atoms' spin on one W, it has 4 P at 2.38 Å, where In had 4 P at 2.55 Å. At a charge of 0, with one unpaired electron and 72% of the atoms' spin on one W, it has 4 P at 2.37 Å, where In had 4 P at 2.55 Å.", "The defect's own relaxation in DD-RSH-CAM gained 0.01 eV at +3, 0.00 eV at +2, 0.00 eV at +1, 0.00 eV at 0, 0.00 eV at −1, 0.00 eV at −2 and 0.00 eV at −3.", "At a charge of 0 the defect can capture a hole from the valence-band top, which frees 1.23 eV. The atoms then move, by 1.5 amu^½ Å in mass-weighted distance, and give 0.12 eV to phonons, so the emission peaks at 1.11 eV. Of that relaxation, 0.05 eV is the correction for the cell's size, mostly for the ions' polarisation beyond it. The motion and its forces are only those within the cell. They relax too little within the cell for the phonons' energy to be told from noise, but by a classical estimate the band is 0.19 eV wide at half its height at 300 K. As it came, that energy is 23 meV, for a Huang–Rhys factor of 5.4, which is only for information. The two states' parabolas cross 2.5 eV up, which is the classical barrier to capture without light. Any error in DD-RSH-CAM's gap passes into these energies. This isn't the light of a transition within W's own d or f shells, which wasn't calculated. With so little relaxation the barrier can't be told from noise either. This hybrid's light, as it's calculated here, wasn't checked against measurement.", "Where W has a partly filled d or f shell, its levels are less sure, since its starting structures and spins come from semilocal functionals, and a hybrid too can misplace such a shell."]}, "run_times": ["HSE06 single point, with a search for lower states, in our DFT code, 2 runs (54 atoms): 12 to 14 s each on one H200.", "HSE06 relaxation, with a search for lower states, in our DFT code, 10 runs (54 atoms): 12 to 36 s each on one H200.", "HSE06 band edges of the host in our DFT code (2 atoms): 4 s on 16 vCPUs (AMD EPYC).", "DD-RSH-CAM single point, with a search for lower states, in our DFT code, 2 runs (54 atoms): 26 to 29 s each on one H200.", "DD-RSH-CAM relaxation, with a search for lower states, in our DFT code, 10 runs (54 atoms): 10 to 52 s each on one H200.", "DD-RSH-CAM band edges of the host in our DFT code (2 atoms): 5 s on 16 vCPUs (AMD EPYC).", "HSE06 single point of a reference in our DFT code, 2 runs (1 atoms): 14 to 15 s each on 8 vCPUs (AMD EPYC).", "r²SCAN+rVV10 single point, with a search for lower states, in our DFT code, 4 runs (54 atoms): 41 to 85 s each on 8 vCPUs (AMD EPYC).", "r²SCAN+rVV10 single point of a reference in our DFT code, 2 runs (1 atoms): 3 to 4 s each on 8 vCPUs (AMD EPYC)."]}